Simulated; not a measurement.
{"formula": "YZr3F15", "space_group": "P-1", "property": "electric field gradients and quadrupole couplings", "method": {"name": "r²SCAN", "program": "dft", "known_error": "In our tests on 74 crystals, 83 quadrupole couplings of various elements lay typically 10% from the measured ones, and within 25% four times in five, though small ones can be far off."}, "notes": ["The gradients are for atoms at rest. Vzz is the tensor's principal value of largest size. A coupling is the size of eQVzz/h, for the isotope's tabulated quadrupole moment Q (Stone, IAEA, INDC(NDS)-0833, 2021). A site's number counts its element's sites in the structure's order.", "The remaining notes are on the crystal's structure and ground state.", "The gap of a halide in r²SCAN is typically 25 to 35% too narrow, by our tests."], "caution": "Some of these results are doubtful; see the notes after them.", "values": {"sites": {"Y1": {"Vzz_1e21_V_per_m2": -3.14, "asymmetry": 0.49}, "Y2": {"Vzz_1e21_V_per_m2": -3.61, "asymmetry": 0.75}, "Zr1": {"Vzz_1e21_V_per_m2": 7.96, "asymmetry": 0.6, "Vzz_axis": "at 86° to its shortest bond (to F)", "isotope": "91Zr", "quadrupole_coupling_size_MHz": 33.9, "highest_NQR_line_MHz": 9.58}, "Zr2": {"Vzz_1e21_V_per_m2": 1.65, "asymmetry": 0.96, "Vzz_axis": "at 84° to its shortest bond (to F)", "isotope": "91Zr", "quadrupole_coupling_size_MHz": 7.04, "highest_NQR_line_MHz": 1.87}, "Zr3": {"Vzz_1e21_V_per_m2": 3.63, "asymmetry": 0.71, "Vzz_axis": "towards a neighbouring F", "isotope": "91Zr", "quadrupole_coupling_size_MHz": 15.5, "highest_NQR_line_MHz": 4.29}, "Zr4": {"Vzz_1e21_V_per_m2": 7.8, "asymmetry": 0.47, "Vzz_axis": "at 70° to its shortest bond (to F)", "isotope": "91Zr", "quadrupole_coupling_size_MHz": 33.2, "highest_NQR_line_MHz": 9.57}, "Zr5": {"Vzz_1e21_V_per_m2": -11.2, "asymmetry": 0.58, "Vzz_axis": "at 15° to its shortest bond (to F)", "isotope": "91Zr", "quadrupole_coupling_size_MHz": 47.7, "highest_NQR_line_MHz": 13.5}, "Zr6": {"Vzz_1e21_V_per_m2": -5.32, "asymmetry": 0.86, "Vzz_axis": "towards a neighbouring F", "isotope": "91Zr", "quadrupole_coupling_size_MHz": 22.7, "highest_NQR_line_MHz": 6.13}, "F1": {"Vzz_1e21_V_per_m2": 4.86, "asymmetry": 0.03}, "F2": {"Vzz_1e21_V_per_m2": 7.16, "asymmetry": 0.04}, "F3": {"Vzz_1e21_V_per_m2": 9.13, "asymmetry": 0.1}, "F4": {"Vzz_1e21_V_per_m2": 9.07, "asymmetry": 0.1}, "F5": {"Vzz_1e21_V_per_m2": 9.76, "asymmetry": 0.12}, "F6": {"Vzz_1e21_V_per_m2": 7.32, "asymmetry": 0.27}, "F7": {"Vzz_1e21_V_per_m2": 7.36, "asymmetry": 0.34}, "F8": {"Vzz_1e21_V_per_m2": 7.51, "asymmetry": 0.25}, "F9": {"Vzz_1e21_V_per_m2": 7.56, "asymmetry": 0.24}, "F10": {"Vzz_1e21_V_per_m2": 7.38, "asymmetry": 0.31}, "F11": {"Vzz_1e21_V_per_m2": 7.94, "asymmetry": 0.04}, "F12": {"Vzz_1e21_V_per_m2": 5.22, "asymmetry": 0.07}, "F13": {"Vzz_1e21_V_per_m2": 7.15, "asymmetry": 0.03}, "F14": {"Vzz_1e21_V_per_m2": 7.27, "asymmetry": 0.06}, "F15": {"Vzz_1e21_V_per_m2": 11.3, "asymmetry": 0.14}, "F16": {"Vzz_1e21_V_per_m2": 8.62, "asymmetry": 0.24}, "F17": {"Vzz_1e21_V_per_m2": 7.44, "asymmetry": 0.05}, "F18": {"Vzz_1e21_V_per_m2": 7.61, "asymmetry": 0.08}, "F19": {"Vzz_1e21_V_per_m2": 7.39, "asymmetry": 0.04}, "F20": {"Vzz_1e21_V_per_m2": 5.0, "asymmetry": 0.07}, "F21": {"Vzz_1e21_V_per_m2": 9.68, "asymmetry": 0.11}, "F22": {"Vzz_1e21_V_per_m2": 7.47, "asymmetry": 0.22}, "F23": {"Vzz_1e21_V_per_m2": 7.35, "asymmetry": 0.3}, "F24": {"Vzz_1e21_V_per_m2": 9.63, "asymmetry": 0.14}, "F25": {"Vzz_1e21_V_per_m2": 9.92, "asymmetry": 0.11}, "F26": {"Vzz_1e21_V_per_m2": 7.36, "asymmetry": 0.21}, "F27": {"Vzz_1e21_V_per_m2": 11.1, "asymmetry": 0.17}, "F28": {"Vzz_1e21_V_per_m2": 8.88, "asymmetry": 0.18}, "F29": {"Vzz_1e21_V_per_m2": 7.44, "asymmetry": 0.05}, "F30": {"Vzz_1e21_V_per_m2": 4.88, "asymmetry": 0.07}}}, "structure": {"cell": {"a": 8.091, "b": 8.089, "c": 16.194, "alpha": 100.18, "beta": 100.1, "gamma": 100.06}, "sites": [["Y", "2i", 0.1769, 0.3241, 0.1257], ["Y", "2i", 0.2514, 0.819, 0.5881], ["Zr", "2i", 0.1751, 0.32, 0.6259], ["Zr", "2i", 0.2484, 0.2467, 0.8747], ["Zr", "2i", 0.2491, 0.2543, 0.3767], ["Zr", "2i", 0.2519, 0.825, 0.0874], ["Zr", "2i", 0.3237, 0.7548, 0.3375], ["Zr", "2i", 0.324, 0.7464, 0.8389], ["F", "2i", 0.0057, 0.7719, 0.6406], ["F", "2i", 0.0063, 0.7744, 0.1392], ["F", "2i", 0.0318, 0.7483, 0.4759], ["F", "2i", 0.046, 0.7539, 0.9853], ["F", "2i", 0.0528, 0.6896, 0.3237], ["F", "2i", 0.0647, 0.6798, 0.8237], ["F", "2i", 0.1503, 0.0609, 0.5933], ["F", "2i", 0.1519, 0.0398, 0.092], ["F", "2i", 0.1808, 0.536, 0.5769], ["F", "2i", 0.1886, 0.5654, 0.0748], ["F", "2i", 0.2216, 0.9946, 0.3601], ["F", "2i", 0.2262, 0.2222, 0.2497], ["F", "2i", 0.2243, 0.2197, 0.7462], ["F", "2i", 0.2224, 0.9901, 0.8638], ["F", "2i", 0.2474, 0.529, 0.7323], ["F", "2i", 0.2571, 0.5494, 0.2367], ["F", "2i", 0.2774, 0.5043, 0.8894], ["F", "2i", 0.2738, 0.5121, 0.3891], ["F", "2i", 0.2758, 0.272, 0.5047], ["F", "2i", 0.2833, 0.2747, 0.0016], ["F", "2i", 0.3118, 0.8525, 0.2211], ["F", "2i", 0.3252, 0.843, 0.7323], ["F", "2i", 0.355, 0.82, 0.4672], ["F", "2i", 0.351, 0.8125, 0.9738], ["F", "2i", 0.4459, 0.3445, 0.6568], ["F", "2i", 0.4622, 0.3518, 0.1613], ["F", "2i", 0.464, 0.0371, 0.1195], ["F", "2i", 0.4737, 0.0416, 0.6341], ["F", "2i", 0.4946, 0.7291, 0.1145], ["F", "2i", 0.496, 0.7112, 0.6082]], "relaxed_in": "r²SCAN", "starting_structure": "a calculated one from the Materials Project"}, "ground_state": {"method": "r²SCAN", "program": "dft", "energy_above_hull_meV_per_atom": 0, "magnetic_order": "none"}, "notes_on_the_results": {"notes": ["Where the asymmetry is near 1, Vzz's sign and axis say little."]}, "run_times": {"this_property": ["r²SCAN single point with electric field gradients (76 atoms, 40 k-points): 30 s on 16 vCPUs (AMD EPYC)."]}}